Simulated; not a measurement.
{"formula": "Y6Mg5Sn", "space_group": "Cmmm", "property": "Bader charges", "method": {"name": "r²SCAN, with Bader's analysis of the density", "program": "our DFT code", "known_error": "In our tests on over 100 crystals, our DFT code's and VASP's mean charges of an element differed by 0.01 e in the median, and by about 0.3 e at most, in perchlorates, where our DFT code's match a calculation with all the electrons."}, "notes": ["Sites are numbered by element in the order of the structure's list, and are given only where an element's atoms differ by 0.05 e or more.", "A Bader charge is not an oxidation state: in a salt it's usually smaller, and in an alloy it also counts how the atoms share the space.", "Our own script averages the atoms' charges, and gives any maximum of the density on a bond between two like atoms of a non-metal or metalloid to those atoms.", "Electrons between the atoms, as in an electride, count as an atom's unless the density has a maximum there.", "The values leave out spin–orbit coupling."], "structure": {"cell": {"a": 5.368, "b": 16.14, "c": 7.534}, "sites": [["Y", "4k", 0, 0, 0.2525], ["Y", "8n", 0, 0.3339, 0.2493], ["Mg", "2b", 0.5, 0, 0], ["Mg", "4i", 0, 0.166, 0], ["Mg", "4j", 0, 0.173, 0.5], ["Sn", "2c", 0.5, 0, 0.5]], "relaxed_in": "r²SCAN", "starting_structure": "a calculated one from the Alexandria database"}, "values": {"mean_charges_e": {"Y": 1.1, "Mg": -0.83, "Sn": -2.46}, "charges_of_unlike_sites_e": {"Y1": 1.14, "Y2": 1.08, "Mg1": -0.84, "Mg2": -0.88, "Mg3": -0.77}, "mean_basin_volumes_Å3": {"Y": 22.4, "Mg": 29.2, "Sn": 46.1}}, "ground_state": {"method": "r²SCAN", "program": "our DFT code", "energy_above_hull_meV_per_atom": 25, "magnetic_order": "none"}, "run_times": {"this_property": ["Our DFT code, r²SCAN single point with Bader charges (12 atoms, 270 k-points): 11 s on 16 vCPUs (AMD EPYC)."]}}